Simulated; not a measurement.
{"material": "amorphous Sb₁₆Si₈Te₅₄.₇S₂₁.₃", "family": "chalcogenide glasses", "design": {"Ge": 0, "As": 0, "Sb": 16, "Si": 8, "Ga": 0, "chalcogens": {"Te": 72, "S": 28}}, "nominal_atomic_percent": {"Sb": 16, "Si": 8, "Te": 54.72, "S": 21.28}, "method": "One small cell of this glass, which a learned potential quenched from the melt. r²SCAN-D3 in the DFT code relaxed the atoms without spin, in a cell whose volume the potential had set, and HSE06 was run on the result. A gap lies between a cell's highest filled and lowest empty levels at Γ. The gap without tail states leaves about four orbitals per hundred atoms out of each band. The formation energy is from the elements' crystals, with no correction. The quench is many orders of magnitude faster than any real melt's, and the glass has no hydrogen or pores, so a deposited film may be denser or lighter. This composition may crystallise or unmix when it is really melted. In tests r²SCAN-D3 lowered the potential's resting cells by 20 to 75 meV/atom, so the potential's structures are approximate. No glass with Sb and without Ge was compared with measurements. In such selenides this potential has given Sb four Se at 2.72 Å, where measured Ge–Ga–Sb–Se glasses have three at 2.58 Å, so this network may be its artefact.", "check_against_measurements": "None of these values has been checked against measurements.", "atoms_in_the_cell": {"S": 17, "Sb": 14, "Si": 7, "Te": 45}, "shows_crystalline_order": false, "formation_energy_ev_per_atom": -0.082, "r2scan_gap_ev": 0.258, "r2scan_gap_without_tail_states_ev": 1.025, "hse06_gap_ev": 0.365, "hse06_gap_without_tail_states_ev": 1.333, "relaxation": {"converged": true, "steps": 22, "energy_change_ev": -2.16, "largest_force_left_ev_per_angstrom": 0.053}, "structure_from_the_learned_potential": {"cubic_cell_side_angstrom": 14.018, "positions_angstrom": {"S": [[9.157, 5.923, 1.306], [6.223, 0.735, 4.42], [10.188, 0.255, 9.122], [6.769, 8.382, 1.172], [5.413, 3.366, 2.138], [9.127, 8.633, 13.009], [8.233, 11.346, 10.316], [0.168, 3.372, 12.56], [9.801, 4.733, 6.133], [10.272, 11.557, 6.693], [5.704, 9.338, 11.96], [7.315, 12.718, 7.301], [3.705, 3.239, 4.931], [11.728, 6.069, 12.839], [3.333, 0.548, 2.642], [1.438, 9.501, 7.411], [7.366, 11.642, 13.758]], "Sb": [[10.044, 6.878, 4.887], [12.655, 2.178, 11.056], [9.211, 13.377, 11.221], [6.017, 11.783, 11.456], [13.757, 11.479, 0.782], [5.013, 13.199, 1.39], [10.308, 6.058, 10.841], [4.0, 5.035, 3.287], [11.371, 5.687, 2.519], [4.818, 9.494, 3.782], [13.894, 5.675, 11.789], [13.229, 10.595, 7.614], [5.463, 8.19, 8.697], [7.815, 2.593, 4.99]], "Si": [[7.204, 9.552, 13.433], [1.714, 10.227, 5.42], [13.224, 10.759, 11.237], [8.22, 10.959, 6.434], [8.88, 7.982, 1.028], [4.685, 1.912, 3.562], [9.35, 13.369, 7.384]], "Te": [[1.058, 9.93, 12.744], [0.11, 5.706, 4.52], [11.622, 11.685, 12.929], [2.931, 1.188, 11.232], [0.67, 0.035, 0.032], [8.106, 8.651, 7.451], [2.01, 8.338, 3.764], [10.541, 2.378, 13.016], [1.276, 4.335, 1.778], [8.642, 3.888, 11.665], [2.541, 8.059, 10.224], [12.124, 4.417, 9.349], [0.029, 12.494, 9.609], [12.559, 8.166, 1.694], [6.349, 6.382, 4.588], [12.281, 8.89, 9.86], [6.381, 1.678, 13.563], [9.212, 2.685, 2.239], [1.286, 6.689, 0.337], [13.797, 11.648, 4.755], [1.974, 0.176, 6.711], [1.607, 6.244, 8.228], [3.85, 11.56, 5.433], [7.598, 10.846, 3.982], [3.6, 10.716, 1.525], [10.095, 1.05, 5.685], [3.629, 6.203, 11.987], [12.508, 7.39, 6.159], [4.112, 11.573, 9.216], [11.319, 13.142, 2.601], [4.405, 6.634, 6.596], [4.268, 0.162, 8.284], [3.439, 12.881, 12.963], [8.863, 0.041, 1.583], [8.102, 5.155, 8.05], [12.562, 3.325, 5.083], [0.313, 1.576, 3.927], [2.526, 3.772, 9.224], [10.222, 9.509, 2.616], [6.681, 0.846, 10.879], [3.851, 2.883, 13.18], [12.656, 1.467, 1.567], [6.776, 2.751, 7.74], [5.94, 5.824, 10.224], [0.554, 2.254, 8.007]]}}, "structure_relaxed_by_dft": {"cubic_cell_side_angstrom": 14.018, "positions_angstrom": {"S": [[9.124, 5.925, 1.673], [6.098, 0.9, 4.358], [10.209, 0.373, 8.899], [6.685, 8.237, 1.061], [5.543, 3.595, 2.034], [9.228, 8.511, 13.163], [8.755, 11.284, 10.405], [13.887, 3.439, 12.408], [9.822, 4.619, 6.014], [10.13, 11.556, 6.621], [6.048, 9.153, 11.692], [7.24, 12.843, 7.344], [3.63, 3.42, 4.71], [11.471, 6.27, 12.712], [3.37, 0.799, 2.37], [1.436, 9.371, 7.525], [7.395, 11.466, 13.766]], "Sb": [[10.128, 6.842, 4.962], [12.154, 2.417, 10.995], [9.629, 13.413, 11.149], [6.459, 11.648, 11.391], [13.855, 11.569, 0.772], [5.096, 13.235, 1.539], [9.926, 6.305, 10.759], [3.812, 5.134, 2.961], [11.489, 5.74, 2.653], [5.118, 9.263, 3.578], [13.536, 5.766, 11.548], [13.208, 10.469, 7.659], [5.16, 8.434, 8.355], [7.79, 2.722, 4.962]], "Si": [[7.282, 9.381, 13.364], [1.992, 10.072, 5.573], [13.104, 10.44, 11.394], [8.038, 11.042, 6.392], [8.825, 7.937, 1.177], [4.702, 2.128, 3.379], [9.298, 13.45, 7.256]], "Te": [[1.112, 9.887, 12.802], [0.133, 5.712, 4.721], [11.548, 11.235, 13.2], [3.568, 0.447, 11.079], [0.698, 0.086, 13.772], [7.883, 8.874, 7.678], [2.101, 8.403, 3.691], [10.045, 2.754, 12.913], [1.413, 4.248, 1.503], [8.142, 4.441, 11.806], [2.382, 7.966, 10.392], [11.749, 4.633, 9.283], [13.61, 12.332, 9.795], [12.413, 8.215, 1.794], [6.382, 6.77, 4.557], [12.421, 8.613, 9.828], [6.472, 1.809, 13.482], [9.056, 2.533, 2.08], [1.133, 6.667, 0.14], [0.366, 11.842, 4.983], [1.083, 0.366, 7.177], [1.74, 6.08, 8.27], [4.406, 10.879, 5.757], [7.517, 11.089, 3.919], [3.35, 10.927, 1.728], [9.894, 0.903, 5.328], [3.402, 6.398, 12.327], [12.546, 7.309, 6.327], [3.644, 11.757, 9.548], [11.722, 13.306, 2.619], [4.284, 6.617, 6.317], [3.809, 13.71, 7.681], [3.785, 12.464, 13.136], [9.264, 13.916, 1.491], [8.004, 5.275, 7.819], [12.737, 3.277, 5.355], [0.435, 1.447, 4.38], [3.171, 3.963, 9.143], [10.05, 9.579, 2.716], [6.981, 0.686, 10.94], [3.887, 2.623, 12.833], [13.086, 1.471, 1.532], [6.964, 2.741, 7.789], [5.804, 6.01, 9.792], [0.944, 2.169, 9.338]]}}, "run_times": ["a learned potential's quench at 0.5 K/ps in LAMMPS, 4 melts to a run, 4 runs (399 to 400 atoms): 7,225 to 7,581 s each on 4 vCPUs (AMD EPYC).", "a learned potential's quench of 6 small cells in LAMMPS (78 atoms): 310 s on 4 vCPUs (AMD EPYC).", "r²SCAN-D3 relaxation, 6 runs (78 to 83 atoms): 140 to 491 s each on 16 vCPUs (AMD EPYC, Intel Xeon).", "r²SCAN-D3 single point, 6 runs (78 to 83 atoms): 10 to 14 s each on 16 vCPUs (AMD EPYC, Intel Xeon).", "HSE06 single point, 6 runs (78 to 83 atoms): 26 to 106 s each on 16 vCPUs (AMD EPYC)."]}